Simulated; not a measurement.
{"series": "Knocking atoms off a monolayer of MoS₂, then modified (S replaced by 2 O: 8 in the cell, or 5.7 per nm²), along the normal", "what_changes": "the kicked atoms", "about": "These values are gathered from the members' own records, and the series may have further members that aren't given here. A pair of members is compared in the methods that have both. The methods disagree on it if two put it in opposite orders, each by more than any stated margin, and it's otherwise too close to tell if one is within that margin. Signs are counted likewise. A percentage is null where the mean size is within the margin. Agreement between methods doesn't show that they're right.", "quantities": [{"quantity": "the least kick that takes it off, in eV", "methods_and_checks": ["Molecular dynamics in r²SCAN in VASP, on few k-points, with each threshold found to within 3%. Where surfaces are compared, each has one site, chosen for its few bonds to the host, and beside a foreign atom if any is. It needn't be the easiest site. A group's atoms all get the same velocity, and the threshold for a recoil of just one of them could be quite different. A sample was searched again in other functionals. Three thresholds in r²SCAN were checked against electron-beam damage. A threshold's largest part is the energy to free an atom, which was checked by 24 elements' cohesive energies, without zero-point or spin–orbit terms. In r²SCAN those are a mean of 0.36 eV (6%) off, and the differences between elements 0.51 eV (25%), of which 94% have the right sign. The three thresholds meet the marks that were set beforehand, and those differences miss theirs, of 20%. Neither check has a surface of this sort, so it's unchecked."], "members": [{"member": "Mo from atom 17, with 6 bonds to O and S", "note": "It probably has to squeeze past another atom.", "r²SCAN": 16.0}, {"member": "MoO from atom 17, with 7 bonds to Mo, O and S", "note": "It probably has to squeeze past another atom.", "r²SCAN": 21.1}, {"member": "MoO₃ from atom 17, with 9 bonds to Mo and S", "note": "Mo leaves.", "r²SCAN": 18.7}, {"member": "MoO₃ from atom 31, with 8 bonds to Mo and S", "note": "MoO₆S leaves. Its own record lists doubts.", "r²SCAN": 12.8}, {"member": "S from atom 24, with 4 bonds to O", "note": "SO₃ leaves. Its own record lists doubts.", "r²SCAN": 3.27}, {"member": "SO₂ from atom 24, with 2 bonds to O", "note": "SO₃ leaves. Its own record lists doubts.", "r²SCAN": 1.65}, {"member": "SO₃ from atom 24, with 2 bonds to Mo and O", "note": "Its own record lists doubts."}]}, {"quantity": "the frozen removal energy, in eV", "methods_and_checks": ["In VASP, on few k-points. The energy to take the kicked atoms far away with every atom frozen, theirs and the slab's, as single points on the r²SCAN structure. The slab and the free atoms are each neutral, and each the lowest that a few starting spins led to. The other methods start from r²SCAN's electronic states, and only rVV10 has long-range dispersion. Nothing relaxes, so it's more than a desorption energy. It can't be measured."], "members": [{"member": "Mo from atom 17, with 6 bonds to O and S", "r²SCAN": 13.15, "r²SCAN+rVV10": 13.5, "PBEsol": 14.55, "RPBE": 12.28, "HSE06": 13.28}, {"member": "MoO from atom 17, with 7 bonds to Mo, O and S", "r²SCAN": 14.46, "r²SCAN+rVV10": 14.92, "PBEsol": 15.69, "RPBE": 12.87, "HSE06": 14.41}, {"member": "MoO₃ from atom 17, with 9 bonds to Mo and S", "r²SCAN": 18.43, "r²SCAN+rVV10": 19.08, "PBEsol": 18.81, "RPBE": 15.31, "HSE06": 17.98}, {"member": "MoO₃ from atom 31, with 8 bonds to Mo and S", "note": "Its own record lists doubts.", "r²SCAN": 17.89, "r²SCAN+rVV10": 18.51, "PBEsol": 18.69, "RPBE": 15.19, "HSE06": 17.61}, {"member": "S from atom 24, with 4 bonds to O", "note": "Its own record lists doubts.", "r²SCAN": 14.97, "r²SCAN+rVV10": 15.1, "PBEsol": 15.89, "RPBE": 13.79, "HSE06": 15.69}, {"member": "SO₂ from atom 24, with 2 bonds to O", "note": "Its own record lists doubts.", "r²SCAN": 4.01, "r²SCAN+rVV10": 4.27, "PBEsol": 4.01, "RPBE": 2.72, "HSE06": 4.49}, {"member": "SO₃ from atom 24, with 2 bonds to Mo and O", "note": "Its own record lists doubts.", "r²SCAN": 3.27, "r²SCAN+rVV10": 3.6, "PBEsol": 3.18, "RPBE": 1.91, "HSE06": 3.36}], "agreement": {"margin": 0.1, "all methods": {"on_each_member's_sign": {"agree": 7, "disagree": 0}, "on_each_pair's_order": {"agree": 21, "disagree": 0}}, "r²SCAN+rVV10 against r²SCAN": {"on_each_member's_sign": {"agree": 7, "disagree": 0}, "on_each_pair's_order": {"agree": 21, "disagree": 0}, "mean_difference": 0.4, "mean_absolute_difference_as_percent_of_the_mean_size": 3.2, "mean_absolute_difference_in_changes_between_members_as_percent_of_their_mean_size": 3.2}, "PBEsol against r²SCAN": {"on_each_member's_sign": {"agree": 7, "disagree": 0}, "on_each_pair's_order": {"agree": 21, "disagree": 0}, "mean_difference": 0.663, "mean_absolute_difference_as_percent_of_the_mean_size": 5.6, "mean_absolute_difference_in_changes_between_members_as_percent_of_their_mean_size": 10.0}, "RPBE against r²SCAN": {"on_each_member's_sign": {"agree": 7, "disagree": 0}, "on_each_pair's_order": {"agree": 21, "disagree": 0}, "mean_difference": -1.73, "mean_absolute_difference_as_percent_of_the_mean_size": 14.1, "mean_absolute_difference_in_changes_between_members_as_percent_of_their_mean_size": 13.4}, "HSE06 against r²SCAN": {"on_each_member's_sign": {"agree": 7, "disagree": 0}, "on_each_pair's_order": {"agree": 21, "disagree": 0}, "mean_difference": 0.0914, "mean_absolute_difference_as_percent_of_the_mean_size": 2.6, "mean_absolute_difference_in_changes_between_members_as_percent_of_their_mean_size": 6.9}}}]}